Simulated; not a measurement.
{"formula": "Sc4Mn4Si7", "space_group": "I4/mmm", "property": "altermagnetism and spin splitting", "method": {"name": "r²SCAN", "program": "dft", "known_error": "Its classing of a given order agreed with a second analysis for all 137 antiferromagnets in our tests, so it is as sure as the calculated order and structure."}, "notes": ["The remaining notes are on the crystal's structure and ground state.", "r²SCAN can give a metal moments that are too large, or that the real one lacks, and can choose the wrong order."], "structure": {"cell": {"a": 13.177, "c": 5.166}, "sites": [["Sc", "8h", 0.3618, 0.3618, 0], ["Sc", "8i", 0.1961, 0, 0], ["Mn", "16k", 0.1477, 0.6477, 0.25], ["Si", "4e", 0, 0, 0.2495], ["Si", "8h", 0.2073, 0.2073, 0], ["Si", "8i", 0.4102, 0, 0], ["Si", "8j", 0.2062, 0.5, 0]], "relaxed_in": "r²SCAN", "starting_structure": "a calculated one from the Materials Project"}, "values": {"is_altermagnet": false, "largest_spin_moment_within_a_sphere_μB": 2.35, "best_other_order_less_best_altermagnet_meV_per_magnetic_atom": -70}, "ground_state": {"method": "r²SCAN", "program": "dft", "energy_above_hull_meV_per_atom": 16, "magnetic_order": "antiferromagnetic"}, "notes_on_the_results": {"notes": ["In the calculated order, spins are parallel out to 2.58 Å, and opposed in all of the Mn–Mn pairs at 3.81 Å and in none at 3.89 Å. The real crystal's pattern can be another.", "It isn't an altermagnet, since a translation takes one spin's atoms to the other's, which makes the two spins' bands the same at every k-point. Of the orders that were searched, the best altermagnet lies 70 meV per Mn higher. That compares the best order of each sort on the structure and k-points of the search's rougher runs, and so leaves out what each gains by relaxing."]}}